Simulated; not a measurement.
{"formula": "YI3", "space_group": "R-3", "property": "relaxed structure and formation energy", "method": {"name": "r²SCAN+rVV10", "program": "our DFT code", "known_error": "On layered crystals in our tests, it missed measured formation enthalpies by 0.08 eV per atom and volumes by 1.9% on average. Its competing phases and elements may have used any of our builds. Put on one zero, their energies agreed within 0.13 meV per atom in nine of ten, but about one magnetic run in fifty ended in another state."}, "notes": ["A learned potential took the relaxation's first steps, and DFT finished it. No distortion of lower symmetry was looked for, except any that an order of spins or orbitals brings, so the crystal may be unstable against one.", "The values with spin–orbit coupling rest on a further run, with no atom moved. All the others leave it out. In our tests on six compounds, our DFT code and VASP differed by 0.01 eV per atom on average in the coupling's effect on the formation energy.", "The hull is built from a list of measured and predicted phases of these elements, in the same method. Most of those were relaxed by a learned potential and then loosely by DFT, which in a few left the potential's cell as it was.", "In our tests the cohesive energies of 22 transition metals missed by 0.4 eV per atom on average, and a compound carries its elements' errors in proportion.", "The formation energy is relative to hcp Y (ferromagnetic in r²SCAN+rVV10, unlike the real metal; the moments lower that metal by about 40 meV per Y atom) and solid I₂.", "The gap of a halide in r²SCAN+rVV10 is typically 25 to 35% too narrow, by our tests.", "With spin–orbit coupling a gap in r²SCAN+rVV10 is usually too narrow, so it needn't be nearer the real one than the gap without."], "caution": "Some of these results are doubtful; see the notes after them.", "structure": {"cell": {"a": 7.493, "c": 20.812}, "sites": [["Y", "6c", 0, 0, 0.1663], ["I", "18f", 0.0009, 0.3423, 0.4158]], "relaxed_in": "r²SCAN+rVV10", "before_relaxation": {"source": "a measured one from the Crystallography Open Database", "space_group": "R-3", "cell": {"a": 7.486, "c": 20.88}, "sites": [["Y", "6c", 0, 0, 0.1663], ["I", "18f", 0.0011, 0.3452, 0.4165]]}}, "values": {"formation_energy_eV_per_atom": -1.624, "energy_above_hull_meV_per_atom": 0, "cohesive_energy_eV_per_atom": 3.8, "band_gap_eV": 3.09, "gap_is_direct": false, "least_direct_gap_eV": 3.32, "density_g_per_cm3": 4.62, "volume_Å3_per_atom": 42.17, "magnetic_order": "none", "formation_energy_with_spin_orbit_eV_per_atom": -1.604, "band_gap_with_spin_orbit_eV": 2.77, "least_direct_gap_with_spin_orbit_eV": 3.13, "dimensions_of_bonding": 2, "is_polar": false, "nearest_neighbours_Å": {"Y–I": 3.03}, "neighbours": {"Y": "6 I at 3.03 Å [YI₆ octahedron]", "I": "2 Y at 3.03 Å (91° apart)"}, "lowest_mixture_of_other_formulas": [{"formula": "Y2I5", "space_group": "P2_1/m", "share_of_atoms": 0.583, "formation_energy_eV_per_atom": -1.542, "structure_is_by_analogy": true}, {"formula": "YI4", "space_group": "C2/m", "share_of_atoms": 0.417, "formation_energy_eV_per_atom": -1.228, "structure_is_from": "OQMD"}], "energy_above_that_mixture_meV_per_atom": -213}, "measured": ["Measured at an unlisted temperature: a = 7.486 Å and c = 20.880 Å (Jongen and Meyer, Acta Crystallographica E, 2005; COD 2206574). The relaxed volume is 0.1% smaller. In the measured cell, the relaxed fractional coordinates put every atom within 0.03 Å of its measured place.", "The measured lowest 4f–5d absorption of dilute Ce³⁺ in this crystal is 3.07 eV (assessed by Dorenbos, Journal of Materials Chemistry C, 2023).", "The measured Stokes shift of dilute Ce³⁺ in this crystal is 0.6 eV (assessed by Dorenbos, Journal of Materials Chemistry C, 2023).", "The measured higher 5d–4f emission band of dilute Ce³⁺ in this crystal is 2.47 eV, from the absorption and Stokes shift (assessed by Dorenbos, Journal of Materials Chemistry C, 2023).", "Measured: cohesive energy 3.46 eV per atom (heats of formation).", "Measured: density 4.62 g/cm³ (trigonal).", "Measured: formation enthalpy -1.552 eV/atom (298 K).", "Measured: formation enthalpy -147.4 kcal/mol (298 K).", "Measured: volume 42.23 Å³/atom (293 K, diffraction)."], "notes_on_the_results": {"notes": ["Through its 6 I, Y shares edges with 3 Y.", "The strongest bonds, judged by their lengths, form layers, and the shortest contact between those is I–I at 4.23 Å.", "Another structure of this formula, one built by analogy with a form of YBr₃, in space group C2/m, lies 3 meV per atom above the crystal, which counts as a tie, and has nearly the same volume.", "No moments survive from a start with parallel spins.", "The band gap is indirect, from Γ to the zone-boundary point k = (0.5, 0, 0.5). The least direct gap lies at the zone-boundary point k = (0.5, 0, 0.5). Here k is in the reciprocal axes of the conventional cell."]}, "run_times": {"relaxation_and_ground_state": ["Our DFT code, r²SCAN+rVV10 single point, 2 runs (8 atoms): 6 s (25 k-points) and 10 s (3×3×3 k-mesh, spin-polarised) on 4 vCPUs (AMD EPYC).", "Our DFT code, r²SCAN+rVV10 relaxation (8 atoms, 3×3×3 k-mesh, 6 steps): 16 s on 4 vCPUs (AMD EPYC).", "Our DFT code, r²SCAN+rVV10 relaxation (8 atoms, 5×5×5 k-mesh, 3 steps): 8 s on 16 vCPUs (AMD EPYC).", "Our DFT code, r²SCAN+rVV10 single point with band energies, 2 runs (8 atoms, 3×3×3 k-mesh): 11 s (bands at 34 k-points) and 12 s (bands at 51 k-points) on 4 vCPUs (AMD EPYC).", "Our DFT code, r²SCAN+rVV10+SOC single point with band energies, 2 runs (8 atoms, 25 k-points): 11 s (bands at 11 k-points) and 11 s (with a search for the band edges over many further k-points) on 16 vCPUs (AMD EPYC).", "Together these used 12 vCPU-minutes."]}}